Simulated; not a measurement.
{"formula": "Ni2IrZnB", "space_group": "P4/mmm", "property": "plasma frequency and Fermi velocity", "method": {"name": "r²SCAN", "program": "The DFT code and BoltzTraP2 26.3.1", "known_error": "In our tests on 28 metals, its plasma frequencies missed the measured ones by 13% in the median and were mostly too high, most of all in the magnets Fe and FeSn, at 1.7 and 2.6 times the measured."}, "notes": ["BoltzTraP2 interpolated the bands from 765 irreducible k-points. The sums over the Fermi surface are at 300 K, without spin–orbit coupling. The plasma frequency is Drude's, unscreened. All electrons are taken to have one mean free path λ, which isn't calculated. Correlations that make electrons heavier are left out."], "values": {"plasma_frequency_eV": 1.58, "rms_fermi_velocity_1e5_m_per_s": 3.04, "resistivity_times_mean_free_path_1e-16_ohm_m2": 65.9, "lowest_plasma_frequency_eV": 1.49, "highest_plasma_frequency_eV": 1.62, "resistivity_times_mean_free_path_along_best_axis_1e-16_ohm_m2": 65.1, "resistivity_times_mean_free_path_along_worst_axis_1e-16_ohm_m2": 67.7}, "structure": {"cell": {"a": 3.814, "c": 4.004}, "sites": [["Ni", "2e", 0, 0.5, 0.5], ["Ir", "1a", 0, 0, 0], ["Zn", "1c", 0.5, 0.5, 0], ["B", "1b", 0, 0, 0.5]], "relaxed_in": "r²SCAN", "starting_structure": "a calculated one from the Alexandria database"}, "ground_state": {"method": "r²SCAN", "program": "dft", "energy_above_hull_meV_per_atom": 111, "magnetic_order": "none"}, "notes_on_the_results": {"notes": ["The plasma frequency is 1.62 eV in the ab plane and 1.49 along c, with a root mean square of 1.58. On their own k-mesh, these sums have 0.12 states per eV and atom at the Fermi level.", "The resistivity times λ is 65.1 × 10⁻¹⁶ Ω m² in the ab plane and 67.7 along c, with a harmonic mean of 65.9."]}, "run_times": {"this_property": ["r²SCAN single point with band energies, 5 runs (5 atoms, 700 k-points): from 9 s (bands at 128 k-points) to 22 s (bands at 765 k-points) on 4 vCPUs (Intel Xeon), summing to 81 s.", "BoltzTraP2, band interpolation and Boltzmann transport, 3 runs (5 atoms, 5 bands): from 4 s (128 irreducible k-points) to 9 s (765 irreducible k-points) on 4 vCPUs (AMD EPYC), summing to 18 s.", "Together these used 6.6 vCPU-minutes."]}}